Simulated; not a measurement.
{"material": "ErH₂ on CdTe(001)", "family": "metallic compounds on III–V and II–VI semiconductors", "design": {"semiconductor": "CdTe", "face": "(001)", "contact": "ErH2"}, "name": "ErH₂ on CdTe(001)", "semiconductor": "CdTe", "semiconductor_face": "(001)", "contact": "ErH2", "contact_structure": "relaxed from COD 9009012", "contact_space_group": "Fm-3m", "spin": "none, so any magnetic order is left out", "terminating_element": null, "segregated_element": null, "method": "Periodic cells of alternating semiconductor and contact, each with two interfaces and its own orientation of the contact, which takes the strain. The learned potential PET-MAD chose each cell's endings and arrangement. Our DFT code then relaxed all but the semiconductor's middle in r²SCAN (PAW, 480 eV). A barrier joins r²SCAN's Fermi level to the bulk's HSE06 band edges through the electrostatic potential in that middle, with spin–orbit coupling in the valence edge. It and the interface energy are means of the cell's two interfaces. The interface energy is against the bulk semiconductor and the strained contact, whose strain energy is the learned potential's, at the chemical potentials given, which are in the middle of any range that is left free, and against the pure element for any added atoms. That with no reservoir has each cell at the potentials that favour it least, of those that the two crystals allow. A relaxation has settled once its forces are under 0.12 eV/Å and the next step promises under 0.03 eV, or once they are under 0.35 eV/Å and two steps have gained under 0.03 eV.", "check_against_measurements": {"summary": "This method failed its comparison with measurements on such contacts. Against 47 published barriers of cleanly laid contacts on III–V crystals, nearly all pure metals and two on an antimony-covered face, it was 0.30 eV off (root mean square), and 0.19 eV too low on average. The difference between two contacts on one crystal was 0.22 eV off, which is worse than the 0.17 eV of predicting none, though the difference between two semiconductors under one metal did beat that. These compounds, the ordered alloys and interface energies are unchecked. So these values are this method's, and aren't known to be a real contact's.", "properties": {}}, "known_limit": "Where our DFT code holds a lanthanide's 4f shell in the core, it uses pslibrary's PAW files with an added f projector. That projector was set by agreement with VASP, so a repeat in VASP isn't wholly independent.", "notes": ["the 4f electrons of Er are held in the core, as for a trivalent atom", "every interface is clean and at 0 K; the search lets the outer 3 to 4 Å of each crystal mix, which for a reactive metal can take up most or all of the contact, as that may be only 11 Å thick", "the search is short and can miss the lowest arrangement, and the barriers have no image lowering or band bending", "the k-mesh is shifted to leave out the zone's centre, so states at a band's very edge aren't sampled; a negative barrier means that the Fermi level lies in the band, and its size is rough", "VASP supplied the band edges' small steps from the k-mesh to the true extrema, and the spin–orbit shift", "the learned potential was given Y in place of Er", "the comparison with measurements above has no II–VI crystal; in a separate one, electron barriers on ZnS, ZnTe and CdTe were nearly 0.4 eV too low"], "caution": "Some of these results are doubtful; see the notes after them.", "electron_barrier_eV": -0.18, "hole_barrier_eV": 1.42, "hse06_band_gap_eV": 1.24, "interface_energy_J_per_m2": -0.12, "interface_energy_with_no_reservoir_J_per_m2": 0.72, "values_are": "means over the cells", "cells_without_a_result": 0, "barrier_standard_error_eV": 0.13, "barrier_standard_error_is": "from the difference between a cell's two interfaces", "chemical_potentials_against_the_elements_eV": {"Cd": -0.57, "Te": -0.57, "Er": -1.21, "H": -0.61}, "cells": [{"contact_face": "(100)", "contact_strains_percent": [1.7, 1.7], "area_angstrom2": 107.6, "formula": "H80Cd35Er49Te43", "electron_barrier_eV": -0.1, "hole_barrier_eV": 1.34, "interface_energy_J_per_m2": -0.29, "rough_electron_barriers_at_the_semiconductors_upper_and_lower_faces_from_the_field_in_its_middle_eV": [-0.35, 0.16], "k_mesh": [4, 4, 1], "largest_force_eV_per_angstrom": 0.07, "relaxation_settled": true, "thickest_mixed_layer_angstrom": 2.8, "contact_atoms": 129, "contact_atoms_over_3.6_angstrom_from_the_semiconductors": 80, "structure_from_the_learned_potential": {"lattice_angstrom": [[4.639, 9.278, 0.0], [-9.278, 4.639, 0.0], [0.913, -1.828, 40.272]], "species": ["Er", "Er", "Er", "Er", "Er", "Er", "Er", "Er", "H", "H", "H", "H", "H", "H", "H", "H", "H", "H", "H", "H", "H", "H", "H", "H", "Er", "Er", "Er", "Er", "Er", "Er", "Er", "Er", "Te", "Te", "Te", "Te", "Te", "Te", "Te", "Cd", "Cd", "Cd", "Cd", "Cd", "Te", "Te", "Te", "Te", "Te", "Cd", "Cd", "Cd", "Cd", "Cd", "Te", "Te", "Te", "Te", "Te", "Cd", "Cd", "Cd", "Cd", "Cd", "Te", "Te", "Te", "Te", "Te", "Cd", "Cd", "Cd", "Cd", "Cd", "Te", "Te", "Te", "Te", "Te", "Cd", "Cd", "Cd", "Cd", "Cd", "Te", "Te", "Te", "Te", "Te", "Cd", "Cd", "Cd", "Cd", "Cd", "Te", "Te", "Te", "Te", "Te", "Cd", "Er", "Cd", "Cd", "Cd", "Cd", "Te", "Te", "Te", "Te", "Te", "Te", "Er", "Er", "Er", "Er", "Er", "Er", "Er", "Er", "H", "H", "H", "H", "H", "H", "H", "H", "H", "H", "H", "H", "H", "H", "H", "H", "Er", "Er", "Er", "Er", "Er", "Er", "Er", "Er", "H", "H", "H", "H", "H", "H", "H", "H", "H", "H", "H", "H", "H", "H", "H", "H", "Er", "Er", "Er", "Er", "Er", "Er", "Er", "Er", "H", "H", "H", "H", "H", "H", "H", "H", "H", "H", "H", "H", "H", "H", "H", "H", "Er", "Er", "Er", "Er", "Er", "Er", "Er", "Er", "H", "H", "H", "H", "H", "H", "H", "H", "H", "H", "H", "H", "H", "H", "H", "H"], "cartesian_positions_angstrom": [[-2.052, 6.711, -16.305], [-3.211, 10.189, -16.3], [-6.678, 9.027, -16.29], [-0.871, 3.236, -16.288], [0.281, 11.358, -16.284], [-4.346, 13.679, -16.276], [-5.522, 5.562, -16.274], [1.445, 7.869, -16.277], [0.87, 9.605, -14.991], [-0.312, 7.287, -14.997], [-1.489, 10.758, -14.979], [3.183, 8.45, -14.968], [-2.593, 2.663, -14.957], [-2.655, 8.45, -14.958], [-3.792, 11.909, -14.948], [-1.449, 4.981, -14.958], [2.022, 6.12, -14.953], [-4.932, 3.827, -14.948], [-0.289, 1.521, -14.933], [-3.784, 6.151, -14.924], [-7.251, 4.999, -14.921], [-4.953, 9.607, -14.921], [0.868, 3.834, -14.918], [-6.101, 7.31, -14.89], [-0.878, 9.003, -13.71], [-5.56, 11.347, -13.662], [2.59, 10.165, -13.663], [0.29, 5.608, -13.667], [-2.034, 12.49, -13.649], [-3.181, 4.404, -13.622], [-4.366, 7.876, -13.593], [-7.832, 6.754, -13.582], [-4.369, 13.643, -12.126], [0.285, 11.258, -12.121], [-3.2, 10.176, -12.069], [-0.889, 3.257, -12.074], [-5.512, 5.533, -11.985], [-1.94, 6.759, -11.999], [-6.782, 9.218, -11.731], [1.406, 8.111, -11.303], [-4.66, 9.474, -9.655], [3.341, 9.199, -9.564], [0.127, 4.46, -9.558], [-4.871, 4.683, -9.289], [0.068, 7.01, -8.454], [-0.02, 11.427, -8.324], [-0.043, 2.102, -8.123], [-4.577, 7.146, -8.08], [-4.657, 11.719, -8.066], [2.207, 6.936, -6.552], [-2.452, 2.341, -6.543], [-2.101, 6.957, -6.562], [-2.199, 11.603, -6.545], [-6.978, 6.955, -6.488], [2.32, 9.278, -4.92], [-2.32, 4.639, -4.92], [-2.32, 9.278, -4.92], [-6.959, 4.639, -4.92], [-6.959, 9.278, -4.92], [-4.639, 9.278, -3.28], [0.0, 0.0, -3.28], [0.0, 4.639, -3.28], [0.0, 9.278, -3.28], [-4.639, 4.639, -3.28], [-4.639, 11.598, -1.64], [0.0, 2.32, -1.64], [0.0, 6.959, -1.64], [0.0, 11.598, -1.64], [-4.639, 6.959, -1.64], [-2.32, 6.959, 0.0], [-2.32, 11.598, 0.0], [-6.959, 6.959, 0.0], [2.32, 6.959, 0.0], [-2.32, 2.32, 0.0], [-2.32, 9.278, 1.64], [-6.959, 4.639, 1.64], [-6.959, 9.278, 1.64], [2.32, 9.278, 1.64], [-2.32, 4.639, 1.64], [0.0, 4.639, 3.28], [0.0, 9.278, 3.28], [-4.639, 4.639, 3.28], [-4.639, 9.278, 3.28], [0.0, 0.0, 3.28], [0.0, 6.959, 4.92], [0.0, 11.598, 4.92], [-4.639, 6.959, 4.92], [-4.639, 11.598, 4.92], [0.0, 2.32, 4.92], [-6.964, 6.88, 6.61], [2.277, 6.945, 6.424], [-2.267, 2.208, 6.541], [-2.35, 7.044, 6.545], [-2.276, 11.549, 6.508], [-2.296, 4.626, 8.134], [2.545, 9.124, 8.194], [-2.575, 9.337, 8.255], [-6.745, 9.392, 8.212], [-7.172, 4.524, 8.434], [0.07, 9.822, 9.295], [-4.715, 11.505, 9.279], [-4.506, 3.438, 9.524], [0.08, 5.027, 9.546], [-6.841, 4.588, 11.432], [-1.127, 11.005, 11.526], [0.002, 7.248, 11.662], [-4.475, 9.595, 11.774], [3.706, 8.425, 11.814], [-3.622, 5.991, 11.859], [1.191, 3.594, 11.865], [-2.38, 2.54, 12.005], [2.389, 6.06, 13.391], [-1.172, 4.898, 13.452], [-2.28, 8.371, 13.474], [1.178, 9.501, 13.501], [-5.77, 7.209, 13.528], [0.042, 1.391, 13.575], [-3.389, 11.853, 13.603], [-4.662, 3.738, 13.638], [0.619, 5.48, 14.733], [1.793, 7.764, 14.741], [-6.335, 8.982, 14.759], [-1.721, 6.633, 14.772], [-4.02, 7.816, 14.792], [-0.546, 8.917, 14.787], [-5.193, 11.263, 14.796], [-2.87, 10.075, 14.822], [-0.562, 3.168, 14.817], [2.918, 10.07, 14.822], [-7.502, 6.651, 14.835], [-2.869, 4.332, 14.85], [0.611, 11.238, 14.854], [-4.036, 13.576, 14.86], [-5.197, 5.505, 14.872], [-1.713, 12.429, 14.924], [0.039, 7.189, 16.134], [1.189, 3.75, 16.145], [-2.285, 2.563, 16.159], [-4.613, 9.527, 16.162], [3.5, 8.349, 16.17], [-1.123, 10.654, 16.182], [-3.44, 6.062, 16.174], [-6.935, 4.903, 16.194], [-0.54, 8.916, 17.454], [0.609, 5.468, 17.446], [-5.191, 11.26, 17.458], [-4.03, 7.796, 17.453], [-2.864, 4.308, 17.447], [2.926, 10.104, 17.448], [-7.518, 6.66, 17.458], [-1.707, 12.418, 17.474], [-5.177, 5.481, 17.468], [0.622, 11.264, 17.461], [-0.546, 3.158, 17.442], [-4.045, 13.584, 17.468], [-2.878, 10.099, 17.463], [-1.696, 6.631, 17.443], [1.761, 7.78, 17.446], [-6.355, 8.954, 17.446], [-3.45, 11.84, 18.77], [-2.285, 8.36, 18.767], [1.193, 9.517, 18.766], [2.348, 6.044, 18.767], [-5.769, 7.213, 18.768], [-4.603, 3.724, 18.766], [-1.126, 4.886, 18.762], [0.027, 1.411, 18.762], [-1.708, 6.625, 20.075], [-0.55, 3.149, 20.075], [-6.349, 8.951, 20.079], [-5.191, 5.469, 20.073], [0.611, 11.263, 20.075], [1.772, 7.784, 20.08], [-4.029, 13.588, 20.076], [-2.867, 10.104, 20.078], [-1.708, 12.428, 20.077], [-0.548, 8.948, 20.078], [2.93, 10.107, 20.077], [-5.191, 11.268, 20.08], [-4.029, 7.791, 20.077], [-2.867, 4.309, 20.074], [0.611, 5.469, 20.077], [-7.51, 6.63, 20.075], [-4.606, 9.526, 21.386], [-3.451, 6.043, 21.379], [0.033, 7.205, 21.384], [1.192, 3.724, 21.383], [-6.926, 4.885, 21.383], [-1.126, 10.686, 21.388], [-2.289, 2.564, 21.384], [3.514, 8.365, 21.388], [-2.878, 4.305, 22.697], [2.934, 10.109, 22.705], [-7.507, 6.626, 22.698], [-1.704, 12.43, 22.705], [-0.548, 8.949, 22.7], [0.606, 5.465, 22.69], [-5.172, 11.272, 22.701], [-4.031, 7.784, 22.694], [-2.868, 10.116, 22.703], [-1.714, 6.628, 22.691], [1.77, 7.796, 22.697], [-6.346, 8.942, 22.693], [-5.187, 5.464, 22.701], [0.611, 11.274, 22.707], [-0.551, 3.146, 22.698], [-4.023, 13.586, 22.706]]}, "structure_relaxed_in_r2scan": {"lattice_angstrom": [[4.639, 9.278, 0.0], [-9.278, 4.639, 0.0], [0.898, -1.834, 39.937]], "species": ["Er", "Er", "Er", "Er", "Er", "Er", "Er", "Er", "H", "H", "H", "H", "H", "H", "H", "H", "H", "H", "H", "H", "H", "H", "H", "H", "Er", "Er", "Er", "Er", "Er", "Er", "Er", "Er", "Te", "Te", "Te", "Te", "Te", "Te", "Te", "Cd", "Cd", "Cd", "Cd", "Cd", "Te", "Te", "Te", "Te", "Te", "Cd", "Cd", "Cd", "Cd", "Cd", "Te", "Te", "Te", "Te", "Te", "Cd", "Cd", "Cd", "Cd", "Cd", "Te", "Te", "Te", "Te", "Te", "Cd", "Cd", "Cd", "Cd", "Cd", "Te", "Te", "Te", "Te", "Te", "Cd", "Cd", "Cd", "Cd", "Cd", "Te", "Te", "Te", "Te", "Te", "Cd", "Cd", "Cd", "Cd", "Cd", "Te", "Te", "Te", "Te", "Te", "Cd", "Er", "Cd", "Cd", "Cd", "Cd", "Te", "Te", "Te", "Te", "Te", "Te", "Er", "Er", "Er", "Er", "Er", "Er", "Er", "Er", "H", "H", "H", "H", "H", "H", "H", "H", "H", "H", "H", "H", "H", "H", "H", "H", "Er", "Er", "Er", "Er", "Er", "Er", "Er", "Er", "H", "H", "H", "H", "H", "H", "H", "H", "H", "H", "H", "H", "H", "H", "H", "H", "Er", "Er", "Er", "Er", "Er", "Er", "Er", "Er", "H", "H", "H", "H", "H", "H", "H", "H", "H", "H", "H", "H", "H", "H", "H", "H", "Er", "Er", "Er", "Er", "Er", "Er", "Er", "Er", "H", "H", "H", "H", "H", "H", "H", "H", "H", "H", "H", "H", "H", "H", "H", "H"], "cartesian_positions_angstrom": [[-2.033, 6.718, -16.247], [-3.194, 10.191, -16.257], [-6.664, 9.033, -16.238], [-0.856, 3.245, -16.239], [0.296, 11.363, -16.234], [-4.332, 13.685, -16.231], [-5.506, 5.566, -16.23], [1.46, 7.879, -16.241], [0.89, 9.595, -14.963], [-0.274, 7.29, -14.956], [-1.482, 10.765, -14.943], [3.182, 8.45, -14.945], [-2.575, 2.677, -14.925], [-2.646, 8.449, -14.924], [-3.769, 11.908, -14.923], [-1.431, 4.987, -14.921], [2.034, 6.129, -14.921], [-4.92, 3.84, -14.914], [-0.265, 1.536, -14.899], [-3.77, 6.151, -14.886], [-7.224, 5.005, -14.885], [-4.949, 9.588, -14.894], [0.902, 3.838, -14.88], [-6.09, 7.322, -14.841], [-0.858, 9.012, -13.783], [-5.534, 11.354, -13.746], [2.608, 10.174, -13.739], [0.31, 5.611, -13.716], [-2.023, 12.497, -13.706], [-3.16, 4.406, -13.682], [-4.34, 7.885, -13.638], [-7.827, 6.748, -13.628], [-4.39, 13.634, -12.194], [0.309, 11.253, -12.202], [-3.183, 10.179, -12.147], [-0.876, 3.266, -12.136], [-5.491, 5.532, -12.057], [-1.906, 6.767, -12.073], [-6.759, 9.254, -11.837], [1.417, 8.093, -11.479], [-4.651, 9.502, -9.71], [3.123, 9.238, -9.624], [0.015, 4.47, -9.556], [-4.875, 4.689, -9.35], [0.03, 7.008, -8.434], [-0.018, 11.453, -8.312], [-0.03, 2.081, -8.151], [-4.59, 7.155, -8.12], [-4.643, 11.755, -8.112], [2.229, 6.93, -6.607], [-2.418, 2.347, -6.57], [-2.121, 6.948, -6.579], [-2.232, 11.6, -6.57], [-6.987, 6.963, -6.522], [2.32, 9.278, -4.92], [-2.32, 4.639, -4.92], [-2.32, 9.278, -4.92], [-6.959, 4.639, -4.92], [-6.959, 9.278, -4.92], [-4.639, 9.278, -3.28], [0.0, 0.0, -3.28], [0.0, 4.639, -3.28], [0.0, 9.278, -3.28], [-4.639, 4.639, -3.28], [-4.639, 11.598, -1.64], [0.0, 2.32, -1.64], [0.0, 6.959, -1.64], [0.0, 11.598, -1.64], [-4.639, 6.959, -1.64], [-2.32, 6.959, 0.0], [-2.32, 11.598, 0.0], [-6.959, 6.959, 0.0], [2.32, 6.959, 0.0], [-2.32, 2.32, 0.0], [-2.32, 9.278, 1.64], [-6.959, 4.639, 1.64], [-6.959, 9.278, 1.64], [2.32, 9.278, 1.64], [-2.32, 4.639, 1.64], [0.0, 4.639, 3.28], [0.0, 9.278, 3.28], [-4.639, 4.639, 3.28], [-4.639, 9.278, 3.28], [0.0, 0.0, 3.28], [0.0, 6.959, 4.92], [0.0, 11.598, 4.92], [-4.639, 6.959, 4.92], [-4.639, 11.598, 4.92], [0.0, 2.32, 4.92], [-6.97, 6.876, 6.655], [2.278, 6.972, 6.476], [-2.266, 2.233, 6.61], [-2.356, 7.007, 6.606], [-2.28, 11.607, 6.562], [-2.319, 4.617, 8.239], [2.516, 9.126, 8.264], [-2.595, 9.377, 8.276], [-6.712, 9.426, 8.267], [-7.198, 4.547, 8.497], [0.058, 9.797, 9.541], [-4.672, 11.501, 9.386], [-4.562, 3.481, 9.802], [0.101, 5.007, 9.634], [-6.809, 4.592, 11.689], [-1.125, 10.961, 11.749], [0.026, 7.142, 11.885], [-4.426, 9.633, 11.911], [3.726, 8.408, 11.942], [-3.656, 5.976, 12.003], [1.206, 3.589, 12.014], [-2.411, 2.535, 12.155], [2.402, 6.04, 13.56], [-1.16, 4.868, 13.611], [-2.27, 8.364, 13.589], [1.178, 9.48, 13.624], [-5.77, 7.211, 13.687], [0.043, 1.386, 13.709], [-3.391, 11.866, 13.75], [-4.647, 3.751, 13.8], [0.629, 5.468, 14.806], [1.801, 7.744, 14.805], [-6.324, 8.988, 14.83], [-1.709, 6.623, 14.818], [-4.006, 7.825, 14.829], [-0.548, 8.904, 14.824], [-5.186, 11.255, 14.859], [-2.854, 10.068, 14.858], [-0.546, 3.161, 14.872], [2.915, 10.044, 14.852], [-7.506, 6.64, 14.88], [-2.856, 4.327, 14.908], [0.612, 11.21, 14.888], [-4.036, 13.58, 14.91], [-5.204, 5.514, 14.927], [-1.715, 12.43, 14.956], [0.037, 7.19, 16.187], [1.193, 3.737, 16.207], [-2.28, 2.556, 16.204], [-4.598, 9.522, 16.217], [3.506, 8.355, 16.223], [-1.116, 10.659, 16.181], [-3.438, 6.059, 16.222], [-6.931, 4.906, 16.217], [-0.542, 8.926, 17.435], [0.615, 5.47, 17.434], [-5.185, 11.258, 17.443], [-4.018, 7.793, 17.444], [-2.857, 4.305, 17.433], [2.928, 10.098, 17.44], [-7.511, 6.642, 17.452], [-1.705, 12.413, 17.441], [-5.181, 5.471, 17.452], [0.613, 11.252, 17.44], [-0.544, 3.154, 17.436], [-4.032, 13.58, 17.452], [-2.858, 10.1, 17.444], [-1.69, 6.629, 17.435], [1.761, 7.773, 17.437], [-6.347, 8.956, 17.438], [-3.449, 11.839, 18.692], [-2.283, 8.362, 18.695], [1.196, 9.515, 18.695], [2.355, 6.047, 18.693], [-5.762, 7.216, 18.68], [-4.599, 3.723, 18.68], [-1.124, 4.887, 18.69], [0.026, 1.407, 18.689], [-1.702, 6.625, 19.962], [-0.546, 3.147, 19.961], [-6.346, 8.948, 19.967], [-5.191, 5.466, 19.952], [0.608, 11.261, 19.956], [1.772, 7.779, 19.971], [-4.019, 13.586, 19.959], [-2.857, 10.106, 19.961], [-1.703, 12.423, 19.954], [-0.546, 8.949, 19.963], [2.932, 10.105, 19.963], [-5.188, 11.263, 19.971], [-4.026, 7.786, 19.963], [-2.865, 4.305, 19.959], [0.616, 5.469, 19.965], [-7.502, 6.624, 19.959], [-4.6, 9.525, 21.235], [-3.449, 6.043, 21.224], [0.029, 7.206, 21.243], [1.192, 3.722, 21.232], [-6.922, 4.886, 21.233], [-1.125, 10.688, 21.242], [-2.287, 2.568, 21.228], [3.52, 8.37, 21.236], [-2.872, 4.305, 22.483], [2.937, 10.111, 22.487], [-7.498, 6.624, 22.478], [-1.701, 12.43, 22.487], [-0.549, 8.95, 22.484], [0.61, 5.461, 22.472], [-5.174, 11.27, 22.48], [-4.036, 7.775, 22.472], [-2.864, 10.112, 22.482], [-1.715, 6.617, 22.475], [1.777, 7.79, 22.477], [-6.342, 8.935, 22.47], [-5.185, 5.467, 22.482], [0.615, 11.275, 22.49], [-0.551, 3.147, 22.48], [-4.019, 13.586, 22.486]]}}, {"contact_face": "(111)", "contact_strains_percent": [5.0, 1.1], "area_angstrom2": 107.6, "formula": "H87Cd35Er45Te44", "electron_barrier_eV": -0.26, "hole_barrier_eV": 1.5, "interface_energy_J_per_m2": 0.06, "k_mesh": [4, 2, 1], "largest_force_eV_per_angstrom": 0.065, "relaxation_settled": true, "thickest_mixed_layer_angstrom": 0.0, "contact_atoms": 132, "contact_atoms_over_3.6_angstrom_from_the_semiconductors": 81, "structure_from_the_learned_potential": {"lattice_angstrom": [[4.639, 4.639, 0.0], [-13.917, 9.278, 0.0], [-0.04, -2.488, 40.235]], "species": ["H", "H", "H", "H", "H", "H", "H", "H", "H", "H", "H", "H", "H", "H", "H", "H", "H", "H", "H", "H", "H", "H", "Er", "Er", "Er", "Er", "Er", "Er", "H", "Er", "Er", "Er", "H", "H", "H", "Te", "Te", "Te", "Te", "Te", "Te", "Te", "Cd", "Cd", "Cd", "Cd", "Cd", "Te", "Te", "Te", "Te", "Te", "Cd", "Cd", "Cd", "Cd", "Cd", "Te", "Te", "Te", "Te", "Te", "Cd", "Cd", "Cd", "Cd", "Cd", "Te", "Te", "Te", "Te", "Te", "Cd", "Cd", "Cd", "Cd", "Cd", "Te", "Te", "Te", "Te", "Te", "Cd", "Cd", "Cd", "Cd", "Cd", "Te", "Te", "Te", "Te", "Te", "Cd", "Cd", "Cd", "Cd", "Cd", "Te", "Te", "Te", "Te", "Te", "Cd", "Cd", "Cd", "Cd", "Cd", "Te", "Te", "Te", "Te", "Te", "Te", "Te", "H", "H", "H", "Er", "Er", "Er", "Er", "Er", "Er", "Er", "Er", "Er", "H", "H", "H", "H", "H", "H", "H", "H", "H", "H", "H", "H", "H", "H", "H", "H", "H", "H", "H", "H", "H", "H", "Er", "Er", "Er", "Er", "Er", "Er", "Er", "Er", "Er", "H", "H", "H", "H", "H", "H", "H", "H", "H", "H", "H", "H", "H", "H", "H", "H", "H", "H", "Er", "Er", "Er", "Er", "Er", "Er", "Er", "Er", "Er", "H", "H", "H", "H", "H", "H", "H", "H", "H", "H", "H", "H", "H", "H", "H", "H", "H", "H", "Er", "Er", "Er", "Er", "Er", "Er", "Er", "Er", "Er"], "cartesian_positions_angstrom": [[-0.834, 1.231, -16.528], [-7.435, 12.405, -16.489], [-11.039, 11.572, -16.412], [-3.34, 3.846, -16.408], [0.166, 4.753, -16.436], [-8.451, 8.956, -16.37], [-2.299, 7.447, -16.3], [-5.907, 6.391, -16.273], [-4.863, 9.989, -16.264], [-9.108, 13.488, -15.39], [-11.241, 9.531, -15.307], [0.855, 1.934, -15.222], [1.73, 6.05, -15.512], [-9.962, 7.441, -14.921], [-9.085, 10.974, -14.902], [-1.84, 5.414, -14.731], [-0.252, 7.004, -14.901], [-1.298, 3.206, -14.922], [-6.327, 8.435, -14.862], [-3.918, 5.963, -14.846], [2.234, 4.076, -14.833], [-2.799, 9.516, -14.823], [-7.489, 12.482, -14.261], [-0.941, 1.114, -14.215], [-3.342, 3.88, -14.167], [0.172, 4.819, -14.216], [-11.194, 11.348, -14.092], [-8.358, 8.968, -14.122], [-6.882, 10.504, -14.097], [-2.253, 7.479, -13.976], [-4.815, 10.06, -13.897], [-5.866, 6.462, -13.841], [-5.364, 4.381, -13.816], [-7.944, 6.93, -13.788], [-4.327, 7.976, -13.688], [-9.539, 12.822, -12.145], [0.561, 2.642, -12.136], [1.473, 6.408, -12.093], [-10.509, 8.94, -12.053], [-2.737, 5.523, -11.672], [-6.508, 8.816, -11.595], [-7.069, 4.808, -11.549], [-0.319, 4.746, -10.246], [-4.769, 4.692, -9.822], [-8.76, 9.272, -9.83], [-0.031, 0.068, -9.603], [-4.472, 9.246, -9.625], [-0.01, 6.923, -8.325], [-0.062, 2.477, -8.248], [-9.238, 11.533, -8.177], [-9.253, 7.008, -8.188], [-4.62, 6.927, -8.081], [-6.927, 11.602, -6.509], [-2.224, 6.956, -6.54], [-6.967, 6.956, -6.503], [2.27, 2.313, -6.552], [-2.374, 2.321, -6.557], [-11.598, 9.278, -4.92], [-2.32, 9.278, -4.92], [-6.959, 9.278, -4.92], [2.32, 4.639, -4.92], [-2.32, 4.639, -4.92], [-4.639, 9.278, -3.28], [0.0, 4.639, -3.28], [-4.639, 4.639, -3.28], [-9.278, 9.278, -3.28], [0.0, 0.0, -3.28], [-9.278, 6.959, -1.64], [0.0, 6.959, -1.64], [-4.639, 6.959, -1.64], [-9.278, 11.598, -1.64], [0.0, 2.32, -1.64], [-2.32, 6.959, 0.0], [2.32, 2.32, 0.0], [-2.32, 2.32, 0.0], [-6.959, 6.959, 0.0], [-6.959, 11.598, 0.0], [-2.32, 9.278, 1.64], [2.32, 4.639, 1.64], [-2.32, 4.639, 1.64], [-6.959, 9.278, 1.64], [-11.598, 9.278, 1.64], [0.0, 4.639, 3.28], [-9.278, 9.278, 3.28], [0.0, 0.0, 3.28], [-4.639, 4.639, 3.28], [-4.639, 9.278, 3.28], [0.0, 6.959, 4.92], [-9.278, 11.598, 4.92], [0.0, 2.32, 4.92], [-4.639, 6.959, 4.92], [-9.278, 6.959, 4.92], [2.328, 2.372, 6.545], [-6.955, 6.971, 6.513], [-6.96, 11.565, 6.507], [-2.32, 2.398, 6.552], [-2.318, 6.88, 6.539], [-6.922, 4.622, 8.102], [-2.299, 4.659, 8.322], [-7.019, 9.264, 8.193], [-11.548, 9.247, 8.158], [2.156, 4.709, 8.23], [-4.618, 9.135, 9.631], [-4.694, 4.75, 9.857], [-9.299, 8.831, 9.837], [-0.087, 4.92, 10.211], [-0.079, 0.046, 9.592], [-4.808, 7.081, 11.541], [-0.883, 7.305, 11.707], [-8.822, 6.567, 11.558], [-1.787, 3.204, 12.066], [-8.938, 10.577, 12.068], [2.027, 4.057, 12.117], [-12.757, 9.563, 12.081], [-3.39, 9.064, 13.67], [-4.413, 5.487, 13.888], [-6.984, 8.031, 13.78], [-6.511, 5.961, 13.837], [-2.884, 7.006, 13.996], [-5.497, 9.56, 13.856], [-0.169, 4.653, 14.098], [-3.894, 3.464, 14.153], [-1.069, 1.007, 14.106], [-9.038, 8.431, 14.107], [-7.952, 12.229, 14.31], [-11.429, 11.188, 14.156], [-0.777, 6.6, 14.839], [-10.611, 6.988, 13.985], [0.393, 2.647, 14.82], [-2.33, 4.923, 14.879], [1.486, 6.061, 14.849], [-6.008, 4.019, 14.828], [-4.926, 7.554, 14.812], [-10.148, 12.871, 14.827], [-10.982, 9.089, 14.913], [-8.502, 6.41, 14.842], [-7.437, 10.048, 14.91], [-9.48, 10.971, 15.502], [-13.044, 9.766, 15.213], [-2.852, 7.039, 16.292], [-6.435, 6.009, 16.252], [-5.405, 9.604, 16.265], [-0.198, 4.517, 16.349], [-3.854, 3.457, 16.385], [-1.24, 0.893, 16.379], [-8.996, 8.53, 16.367], [-7.858, 12.24, 16.512], [-11.554, 11.223, 16.414], [-4.912, 7.53, 17.082], [-5.936, 3.944, 17.105], [-7.464, 10.104, 17.13], [-8.502, 6.469, 17.115], [-10.01, 12.689, 17.095], [-11.038, 9.113, 17.186], [1.349, 6.02, 17.122], [0.3, 2.414, 17.078], [-2.294, 4.971, 17.126], [-0.769, 6.517, 17.833], [-1.778, 2.913, 17.847], [-3.367, 9.049, 17.823], [-4.392, 5.465, 17.83], [-10.559, 7.008, 17.863], [-6.974, 8.028, 17.823], [-13.131, 9.608, 17.868], [-9.52, 10.631, 17.908], [1.835, 3.94, 17.824], [-4.883, 7.537, 19.348], [-5.91, 3.939, 19.354], [-7.464, 10.114, 19.383], [-8.5, 6.496, 19.364], [-10.028, 12.699, 19.354], [-11.068, 9.086, 19.404], [1.31, 6.008, 19.36], [0.277, 2.388, 19.344], [-2.298, 4.981, 19.37], [-6.958, 8.026, 20.093], [-3.345, 9.062, 20.102], [-9.534, 10.628, 20.134], [-10.574, 6.998, 20.119], [1.802, 3.918, 20.075], [-13.14, 9.586, 20.122], [-0.761, 6.506, 20.116], [-1.795, 2.902, 20.102], [-4.372, 5.47, 20.108], [-2.835, 7.002, 20.868], [-3.872, 3.404, 20.864], [-5.426, 9.561, 20.839], [-6.449, 5.96, 20.849], [-8.008, 12.152, 20.908], [-9.037, 8.54, 20.84], [-1.303, 0.815, 20.82], [-11.617, 11.127, 20.877], [-0.27, 4.431, 20.852], [-6.944, 8.015, 22.356], [-3.32, 9.074, 22.382], [-9.57, 10.606, 22.379], [-10.585, 6.986, 22.386], [1.774, 3.921, 22.303], [-13.154, 9.571, 22.393], [-0.76, 6.506, 22.395], [-1.813, 2.91, 22.378], [-4.353, 5.486, 22.394], [-9.05, 8.515, 23.046], [-5.392, 9.542, 23.071], [-11.66, 11.144, 23.121], [-8.033, 12.119, 23.231], [-0.262, 4.423, 23.094], [-1.335, 0.795, 23.023], [-2.825, 7.016, 23.136], [-3.881, 3.426, 23.113], [-6.417, 5.958, 23.099]]}, "structure_relaxed_in_r2scan": {"lattice_angstrom": [[4.639, 4.639, 0.0], [-13.917, 9.278, 0.0], [-0.043, -2.491, 39.941]], "species": ["H", "H", "H", "H", "H", "H", "H", "H", "H", "H", "H", "H", "H", "H", "H", "H", "H", "H", "H", "H", "H", "H", "Er", "Er", "Er", "Er", "Er", "Er", "H", "Er", "Er", "Er", "H", "H", "H", "Te", "Te", "Te", "Te", "Te", "Te", "Te", "Cd", "Cd", "Cd", "Cd", "Cd", "Te", "Te", "Te", "Te", "Te", "Cd", "Cd", "Cd", "Cd", "Cd", "Te", "Te", "Te", "Te", "Te", "Cd", "Cd", "Cd", "Cd", "Cd", "Te", "Te", "Te", "Te", "Te", "Cd", "Cd", "Cd", "Cd", "Cd", "Te", "Te", "Te", "Te", "Te", "Cd", "Cd", "Cd", "Cd", "Cd", "Te", "Te", "Te", "Te", "Te", "Cd", "Cd", "Cd", "Cd", "Cd", "Te", "Te", "Te", "Te", "Te", "Cd", "Cd", "Cd", "Cd", "Cd", "Te", "Te", "Te", "Te", "Te", "Te", "Te", "H", "H", "H", "Er", "Er", "Er", "Er", "Er", "Er", "Er", "Er", "Er", "H", "H", "H", "H", "H", "H", "H", "H", "H", "H", "H", "H", "H", "H", "H", "H", "H", "H", "H", "H", "H", "H", "Er", "Er", "Er", "Er", "Er", "Er", "Er", "Er", "Er", "H", "H", "H", "H", "H", "H", "H", "H", "H", "H", "H", "H", "H", "H", "H", "H", "H", "H", "Er", "Er", "Er", "Er", "Er", "Er", "Er", "Er", "Er", "H", "H", "H", "H", "H", "H", "H", "H", "H", "H", "H", "H", "H", "H", "H", "H", "H", "H", "Er", "Er", "Er", "Er", "Er", "Er", "Er", "Er", "Er"], "cartesian_positions_angstrom": [[-0.874, 1.204, -16.394], [-7.459, 12.403, -16.427], [-11.057, 11.564, -16.314], [-3.36, 3.843, -16.34], [0.181, 4.761, -16.312], [-8.469, 8.942, -16.301], [-2.322, 7.454, -16.241], [-5.918, 6.383, -16.193], [-4.883, 9.973, -16.193], [-9.045, 13.559, -15.285], [-11.263, 9.516, -15.253], [0.822, 1.983, -15.197], [1.702, 6.182, -15.318], [-9.988, 7.43, -14.867], [-9.089, 10.961, -14.846], [-1.86, 5.383, -14.746], [-0.291, 6.986, -14.806], [-1.285, 3.219, -14.797], [-6.345, 8.423, -14.816], [-3.928, 5.943, -14.786], [2.226, 4.112, -14.785], [-2.82, 9.515, -14.781], [-7.499, 12.462, -14.269], [-0.948, 1.117, -14.186], [-3.394, 3.847, -14.175], [0.143, 4.844, -14.145], [-11.216, 11.337, -14.115], [-8.354, 8.924, -14.124], [-6.905, 10.493, -14.054], [-2.31, 7.493, -14.021], [-4.832, 10.035, -13.929], [-5.902, 6.451, -13.884], [-5.382, 4.364, -13.833], [-7.99, 6.905, -13.694], [-4.365, 7.951, -13.67], [-9.553, 12.792, -12.188], [0.598, 2.612, -12.136], [1.501, 6.426, -12.062], [-10.517, 8.924, -12.098], [-2.677, 5.519, -11.745], [-6.482, 8.781, -11.605], [-7.035, 4.782, -11.569], [-0.273, 4.75, -10.31], [-4.733, 4.67, -9.9], [-8.75, 9.303, -9.921], [0.013, 0.131, -9.728], [-4.452, 9.296, -9.682], [-0.008, 6.921, -8.321], [-0.044, 2.485, -8.253], [-9.227, 11.571, -8.237], [-9.247, 7.043, -8.2], [-4.611, 6.937, -8.132], [-6.941, 11.602, -6.549], [-2.244, 6.957, -6.568], [-6.947, 6.956, -6.543], [2.302, 2.311, -6.587], [-2.364, 2.319, -6.584], [-11.598, 9.278, -4.92], [-2.32, 9.278, -4.92], [-6.959, 9.278, -4.92], [2.32, 4.639, -4.92], [-2.32, 4.639, -4.92], [-4.639, 9.278, -3.28], [0.0, 4.639, -3.28], [-4.639, 4.639, -3.28], [-9.278, 9.278, -3.28], [0.0, 0.0, -3.28], [-9.278, 6.959, -1.64], [0.0, 6.959, -1.64], [-4.639, 6.959, -1.64], [-9.278, 11.598, -1.64], [0.0, 2.32, -1.64], [-2.32, 6.959, 0.0], [2.32, 2.32, 0.0], [-2.32, 2.32, 0.0], [-6.959, 6.959, 0.0], [-6.959, 11.598, 0.0], [-2.32, 9.278, 1.64], [2.32, 4.639, 1.64], [-2.32, 4.639, 1.64], [-6.959, 9.278, 1.64], [-11.598, 9.278, 1.64], [0.0, 4.639, 3.28], [-9.278, 9.278, 3.28], [0.0, 0.0, 3.28], [-4.639, 4.639, 3.28], [-4.639, 9.278, 3.28], [0.0, 6.959, 4.92], [-9.278, 11.598, 4.92], [0.0, 2.32, 4.92], [-4.639, 6.959, 4.92], [-9.278, 6.959, 4.92], [2.329, 2.338, 6.6], [-6.955, 6.94, 6.568], [-6.962, 11.582, 6.564], [-2.321, 2.371, 6.606], [-2.318, 6.881, 6.594], [-6.916, 4.606, 8.178], [-2.291, 4.644, 8.368], [-7.04, 9.255, 8.225], [-11.576, 9.233, 8.264], [2.156, 4.68, 8.288], [-4.65, 9.126, 9.724], [-4.67, 4.727, 10.0], [-9.305, 8.802, 9.969], [-0.107, 4.86, 10.369], [-0.136, 0.014, 9.775], [-4.789, 7.073, 11.62], [-0.877, 7.263, 11.854], [-8.753, 6.534, 11.633], [-1.794, 3.196, 12.167], [-8.9, 10.583, 12.155], [2.049, 4.054, 12.208], [-12.753, 9.594, 12.216], [-3.365, 9.098, 13.762], [-4.41, 5.49, 13.926], [-6.958, 8.088, 13.783], [-6.499, 6.006, 13.938], [-2.9, 7.043, 14.101], [-5.467, 9.607, 13.96], [-0.158, 4.654, 14.184], [-3.88, 3.502, 14.259], [-1.075, 1.001, 14.208], [-9.004, 8.473, 14.216], [-7.909, 12.211, 14.373], [-11.393, 11.21, 14.243], [-0.752, 6.611, 14.967], [-10.591, 7.037, 13.934], [0.4, 2.622, 14.84], [-2.325, 4.953, 14.888], [1.484, 6.058, 14.85], [-5.99, 4.036, 14.853], [-4.92, 7.567, 14.841], [-10.062, 12.828, 14.854], [-11.007, 9.064, 14.909], [-8.494, 6.455, 14.876], [-7.375, 10.084, 14.944], [-9.442, 10.729, 15.36], [-13.07, 9.738, 15.392], [-2.857, 7.07, 16.321], [-6.444, 6.032, 16.257], [-5.386, 9.61, 16.266], [-0.185, 4.53, 16.36], [-3.849, 3.472, 16.417], [-1.229, 0.914, 16.389], [-8.972, 8.544, 16.383], [-7.902, 12.224, 16.52], [-11.527, 11.246, 16.428], [-4.903, 7.539, 17.075], [-5.932, 3.96, 17.11], [-7.446, 10.123, 17.136], [-8.503, 6.503, 17.1], [-10.038, 12.755, 17.13], [-11.048, 9.121, 17.166], [1.398, 6.021, 17.111], [0.298, 2.458, 17.077], [-2.295, 4.952, 17.112], [-0.761, 6.521, 17.772], [-1.764, 2.927, 17.815], [-3.367, 9.061, 17.757], [-4.384, 5.466, 17.777], [-10.578, 7.03, 17.798], [-6.964, 8.036, 17.755], [-13.113, 9.634, 17.836], [-9.531, 10.656, 17.84], [1.84, 3.956, 17.803], [-4.888, 7.541, 19.28], [-5.918, 3.943, 19.291], [-7.464, 10.115, 19.324], [-8.512, 6.501, 19.293], [-10.049, 12.699, 19.31], [-11.085, 9.088, 19.325], [1.306, 6.012, 19.297], [0.279, 2.403, 19.283], [-2.302, 4.974, 19.299], [-6.978, 8.02, 19.986], [-3.362, 9.076, 20.001], [-9.547, 10.625, 20.027], [-10.592, 7.013, 20.028], [1.792, 3.929, 20.015], [-13.16, 9.598, 20.024], [-0.76, 6.507, 19.999], [-1.791, 2.899, 20.024], [-4.367, 5.482, 20.018], [-2.848, 7.006, 20.733], [-3.878, 3.407, 20.725], [-5.435, 9.559, 20.698], [-6.449, 5.96, 20.718], [-8.024, 12.148, 20.763], [-9.037, 8.541, 20.693], [-1.309, 0.817, 20.714], [-11.62, 11.129, 20.718], [-0.279, 4.45, 20.722], [-6.964, 8.02, 22.218], [-3.344, 9.067, 22.234], [-9.59, 10.599, 22.236], [-10.611, 6.974, 22.243], [1.771, 3.916, 22.192], [-13.191, 9.553, 22.247], [-0.766, 6.501, 22.254], [-1.815, 2.898, 22.264], [-4.374, 5.479, 22.262], [-9.075, 8.511, 22.833], [-5.415, 9.529, 22.869], [-11.679, 11.116, 22.886], [-8.063, 12.128, 23.017], [-0.266, 4.432, 22.89], [-1.331, 0.785, 22.853], [-2.846, 7.014, 22.937], [-3.905, 3.414, 22.903], [-6.444, 5.938, 22.909]]}}], "notes_on_the_results": {"notes": ["in cells 1 and 2 the two interfaces together are rich in the semiconductor's anions, as the search could choose among a face's endings and add atoms; a real contact with fewer to draw on could have another barrier", "at electron barriers under 0.12 eV the Fermi level is inside r²SCAN's own conduction band, whose electrons may hold the barrier up", "in 1 of its 2 cells the two crystals have mixed, so the interface isn't abrupt: the barrier there is that of the mixed layer found, and not of the contact's own crystal and face, and the interface energy includes the heat of that reaction, as far as this thin cell and short search let it go", "the search could add or remove atoms at the chemical potentials given, as if from a reservoir, and the interface energy includes what that gained; had the two crystals been their only source, with pure elements left over, the same cells would give 0.72 J/m², or less if those elements reacted in turn", "the calculated gap is 0.2 to 0.4 eV narrower than the measured one"]}, "run_times": ["structure search with the learned potential PET-MAD, 5 runs (114 to 212 atoms): 652 to 1,530 s each on 16 vCPUs (AMD EPYC).", "r²SCAN relaxation in our DFT code, 2 runs (207 to 211 atoms): 246 to 421 s each on 60 vCPUs (Intel Xeon).", "r²SCAN single point in our DFT code (207 atoms): 925 s on 60 vCPUs (AMD EPYC).", "r²SCAN single point in our DFT code (211 atoms): 355 s on 60 vCPUs (Intel Xeon)."]}